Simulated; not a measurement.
{"formula": "Sc2SbTe", "space_group": "P4/mmm", "property": "orbital make-up of the electronic states", "method": {"name": "r²SCAN+rVV10, with Löwdin's projections of the states", "program": "our DFT code", "known_error": "In our tests on 61 crystals, our DFT code and VASP agreed within 0.05 eV on a centre and 1 point on a share nine times in ten, but another choice of orbitals often changes a share by 10 to 60% of itself, and typically moves a centre by 0.1 eV, or by 0.3 for an early metal's d and 0.7 for a metal's p."}, "notes": ["Our DFT code projects the states on free atoms' orbitals, made orthogonal by Löwdin's method, and our own script averages over energy, so counts and shares are approximate.", "A shell's centre is the mean energy of the middle 80% of its filled states, over all its element's atoms, and its marks are the means around their 10% and 90% points. Its count includes its share of the bonds, so a formally empty shell has one too.", "Energies are from the Fermi level, and states are counted down to −17 eV. A shell may have gaps between its marks, so its centre is a mean and needn't be a level. Weight in a distant band can pull a mark far out, and the centre too.", "Densities of states are of both spins, and are converged to about 5%, except beside narrow peaks and in dips. Those at the Fermi level are averaged over about 0.1 eV, so beside a steep edge they take in its tail.", "The rest of the states lies in shells that aren't named, such as most elements' outer s, or in no orbital, as between the atoms. Most metals' empty p shells aren't projected on, so their neighbours' counts and shares take in part of that weight.", "The d shell of Sc is wide enough to take in part of the neighbours' states, so its weight in the filled states and at the Fermi level can be too high.", "These states are calculated without spin–orbit coupling, which would split Sb 5p and Te 5p."], "caution": "The crystal's structure or ground state is in some doubt; see the notes after the results.", "structure": {"cell": {"a": 4.141, "c": 5.853}, "sites": [["Sc", "1a", 0, 0, 0], ["Sc", "1d", 0.5, 0.5, 0.5], ["Sb", "1b", 0, 0, 0.5], ["Te", "1c", 0.5, 0.5, 0]], "relaxed_in": "r²SCAN+rVV10", "starting_structure": "a calculated one from the Alexandria database"}, "values": {"filled_shells": {"Sc 3d": {"electrons_per_atom": 1.9, "centre_eV": -2.86, "lower_mark_eV": -7.1, "upper_mark_eV": -0.3}, "Sb 5s": {"electrons_per_atom": 1.6, "centre_eV": -10.03, "lower_mark_eV": -10.4, "upper_mark_eV": -8.7}, "Sb 5p": {"electrons_per_atom": 4.1, "centre_eV": -3.08, "lower_mark_eV": -5.2, "upper_mark_eV": -1.9}, "Te 5s": {"electrons_per_atom": 1.7, "centre_eV": -12.89, "lower_mark_eV": -13.3, "upper_mark_eV": -12.0}, "Te 5p": {"electrons_per_atom": 4.6, "centre_eV": -4.55, "lower_mark_eV": -5.7, "upper_mark_eV": -3.0}}, "states_at_the_fermi_level_per_eV_per_atom": 0.47, "mean_states_per_eV_per_atom_in_ranges_from_the_fermi_level": {"−1.5 to 0 eV": 0.2, "−0.3 to 0 eV": 0.37, "0 to 0.3 eV": 0.62, "0 to 1.5 eV": 1.52}, "shares_at_the_fermi_level_percent": {"Sc 3d": 86, "Sb 5p": 4, "Te 5p": 3, "the rest": 7}, "states_at_the_fermi_level_per_eV_per_atom_of_its_element": {"Sc 3d": 0.8, "Sb 5s": 0.003, "Sb 5p": 0.077, "Te 5s": 0.005, "Te 5p": 0.055}}, "ground_state": {"method": "r²SCAN+rVV10", "program": "our DFT code", "energy_above_hull_meV_per_atom": 40, "magnetic_order": "none"}, "notes_on_the_results": {"notes": ["Within 1.5 eV of the Fermi level the density of states, per eV and atom and averaged over about 0.1 eV, is highest (2.99) at the upper end of that range. Within 1.5 eV of the Fermi level it is lowest (0.087) at −1.10 eV.", "The remaining notes are on the crystal's structure and ground state.", "The crystal lies 40 meV per atom above another structure of this formula, one built by analogy with a form of Sc₂CTe, in space group P6_3/mmc."]}, "run_times": {"this_property": ["Our DFT code, r²SCAN+rVV10 single point with density of states (4 atoms, 486 k-points, 2,816-point k-mesh for the density of states): 20 s on 4 vCPUs (AMD EPYC)."]}}